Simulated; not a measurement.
{"formula": "Ba2Gd(CO3)2F3", "space_group": "Pbcn", "property": "Mössbauer parameters", "of": {"nucleus": "155Gd"}, "method": {"name": "r²SCAN", "program": "dft", "known_error": "In our tests its isomer shifts missed 17 measured ones by 0.02 mm/s on average, of a range of 0.7."}, "notes": ["The parameters are for atoms at rest. Velocities are for the γ ray of 86.5 keV. The coupling is eQVzz, for the ground level's tabulated quadrupole moment Q of +1270 mb (Stone, IAEA, INDC(NDS)-0833, 2021).", "The isomer shift is against a source in SmPd₃, from the density at the nucleus by a straight line that is fitted to the measured shifts of 17 sites. Thirteen of those sites are in closely related silicides, and none is in an oxide. In our tests on three metals, Vzz was 0.4 to 1.6 times the measured one.", "Spin–orbit coupling is left out, which can move the gradients at and beside Gd. In our tests it moved some heavy elements' by next to nothing, and Bi's in Bi₂Se₃ by over half.", "The gradients are those of the magnetic state, whose order, uneven filling of the orbitals or slight distortion can give a site a gradient or an asymmetry that the structure's symmetry forbids.", "The remaining notes are on the crystal's structure and ground state.", "The gap in r²SCAN is typically 20 to 30% too narrow, by our tests.", "r²SCAN can choose the wrong magnetic order, or give one to a crystal that really has none."], "caution": "The crystal's structure or ground state is in some doubt; see the notes after the results.", "structure": {"cell": {"a": 9.521, "b": 6.97, "c": 11.871}, "sites": [["Ba", "8d", 0.1201, 0.2393, 0.0712], ["Gd", "4c", 0, 0.7734, 0.25], ["C", "8d", 0.1944, 0.4791, 0.3219], ["O", "8d", 0.0888, 0.4803, 0.8861], ["O", "8d", 0.1897, 0.4585, 0.7191], ["O", "8d", 0.2025, 0.1181, 0.8583], ["F", "4c", 0, 0.1059, 0.25], ["F", "8d", 0.0956, 0.1493, 0.5756]], "relaxed_in": "r²SCAN", "starting_structure": "a measured one from the Crystallography Open Database"}, "values": {"sites": {"Gd": {"isomer_shift_mm_per_s": 0.6, "quadrupole_coupling_mm_per_s": 1.39, "Vzz_1e21_V_per_m2": 3.15, "asymmetry": 0.54, "Vzz_axis": "along a"}}}, "ground_state": {"method": "r²SCAN", "program": "dft", "energy_above_hull_meV_per_atom": 0, "magnetic_order": "ferromagnetic", "kind_of_order_is_decided_in_this_method": false}, "notes_on_the_results": {"notes": ["No hyperfine field is given, since in our tests at Eu and Gd its contact part was 3 to 8 times the whole measured field.", "The remaining notes are on the crystal's structure and ground state.", "The magnetic order is undecided, since the lowest states are too close to rank with confidence."]}, "run_times": {"this_property": ["r²SCAN single point with electric field gradients (56 atoms, 48 k-points, spin-polarised): 2.3 min on 16 vCPUs (AMD EPYC)."]}}